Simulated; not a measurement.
{"formula": "Li2Ag2ZnF6", "space_group": "C2/m", "property": "effective masses", "method": {"name": "r²SCAN without spin–orbit coupling or phonons, as the bare bands' conductivity masses, averaged over each edge's carriers at 300 K", "program": "The DFT code and BoltzTraP2 26.3.1", "known_error": "We have no test on bands as narrow as its holes', whose masses depend strongly on the functional, and whose real carriers often hop as small polarons, while in our tests the electrons' masses of 12 semiconductors were 8% off HSE06's."}, "notes": ["A carrier's mass is the harmonic mean over directions.", "The distance to the next band is the least at one k-point, among the states within 0.1 eV of the edge.", "Coordinates of k are in the reciprocal axes of the conventional cell.", "The remaining notes are on the crystal's structure and ground state.", "r²SCAN puts Cu's and Ag's filled d levels too high, so such a compound's gap is typically 1 to 2 eV too narrow, and can close."], "caution": "Some of these results are doubtful; see the notes after them.", "values": {"electron_mass_mₑ": 0.63, "electron_masses_by_direction_mₑ": {"at 5° from the normal to the ab plane": 0.54, "along b": 0.66, "at 5° from a": 0.71}, "electron_density_of_states_mass_mₑ": 0.62, "effective_density_of_conduction_states_at_300_K_per_cm3": 1.2e+19, "conduction_bottom_at": "Γ", "distance_to_the_next_conduction_band_eV": "over 5", "hole_mass_mₑ": 3.8, "hole_masses_by_direction_mₑ": {"at 4° from [101]": 1.5, "along b": 10, "at 14° from [10−1]": 49}, "hole_density_of_states_mass_mₑ": 12, "effective_density_of_valence_states_at_300_K_per_cm3": 9.9e+20, "valence_top_at": "zone-boundary point k = (0, 1, 0)", "distance_to_the_next_valence_band_eV": 0.05}, "structure": {"cell": {"a": 5.154, "b": 8.856, "c": 6.063, "beta": 107.94}, "sites": [["Li", "4g", 0, 0.3354, 0], ["Ag", "4h", 0, 0.1709, 0.5], ["Zn", "2a", 0, 0, 0], ["F", "4i", 0.2624, 0, 0.8131], ["F", "8j", 0.2285, 0.1698, 0.1877]], "relaxed_in": "r²SCAN", "starting_structure": "a calculated one from the Alexandria database"}, "ground_state": {"method": "r²SCAN", "program": "dft", "energy_above_hull_meV_per_atom": 30, "magnetic_order": "none"}, "notes_on_the_results": {"notes": ["Electrons, whose edge lies at Γ: 0.54 mₑ at 5° from the normal to the ab plane, 0.66 along b and 0.71 at 5° from a, with a harmonic mean of 0.63. Their density-of-states mass, with all bands and valleys, is 0.62 mₑ. At the edge's own wavevector, the next band lies 5.91 eV higher. Among the states within 0.1 eV of the edge, that vertical distance falls to about 5.28 eV.", "HSE06 puts the valence top at zone-boundary point k = (0.5, 0.5, −0.5), so the holes' masses may differ from these."]}, "run_times": {"this_property": ["r²SCAN single point with band energies (11 atoms, 63 k-points, bands at 129 k-points): 10 s on 4 vCPUs (Intel Xeon).", "r²SCAN single point with band energies, 4 runs (11 atoms, 63 k-points): from 7 s to 22 s (both of those: bands at 320 k-points) on 16 vCPUs, summing to 48 s.", "BoltzTraP2, band interpolation and Boltzmann transport (11 atoms, 6 bands, 641 irreducible k-points): 19 s on 4 vCPUs (AMD EPYC).", "Together these used 15 vCPU-minutes."]}}